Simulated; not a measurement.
{"formula": "YVCo2Sb2", "space_group": "Pmn2_1", "property": "spin–orbit splittings at the band edges", "method": {"name": "r²SCAN with spin–orbit coupling", "program": "dft", "known_error": "In our tests on 11 semiconductors with no atom heavier than tellurium, r²SCAN's split-off energies were typically 5% under the measured ones (in Carrier and Wei, arXiv:cond-mat/0403409), while its gaps are usually too narrow, and its spin splittings have had only one test against measurement (Sakano et al., arXiv:1205.3005)."}, "notes": ["The bands, and so the gap, were made self-consistent with spin–orbit coupling, with no atom moved.", "Coordinates of k are in the reciprocal axes of the conventional cell.", "The remaining notes are on the crystal's structure and ground state.", "r²SCAN puts the magnetic metals Cr, Fe and Co too low in energy beside many of their compounds, so one that has been made can seem unstable, most of all where that element is among its competing phases."], "caution": "The crystal's structure or ground state is in some doubt; see the notes after the results.", "structure": {"cell": {"a": 4.255, "b": 8.574, "c": 6.067}, "sites": [["Y", "2a", 0, 0.1205, 0], ["V", "2a", 0, 0.6178, 0.0255], ["Co", "2a", 0, 0.3943, 0.275], ["Co", "2a", 0, 0.8294, 0.2239], ["Sb", "2a", 0, 0.1454, 0.4991], ["Sb", "2a", 0, 0.6165, 0.5311]], "relaxed_in": "r²SCAN", "starting_structure": "a calculated one from the Open Quantum Materials Database"}, "values": {"r²SCAN_gap_without_the_coupling_eV": 0.78, "r²SCAN_gap_with_the_coupling_eV": 0.77, "valence_top_at": "near k = (0, 0.04, 0.48)", "conduction_bottom_at": "near k = (0.48, 0, 0)", "valence_spin_splitting_meV": 2, "conduction_spin_splitting_meV": 9, "conduction_spin_splitting_coefficient_α_eV_Å": 0.15}, "ground_state": {"method": "r²SCAN", "program": "dft", "energy_above_hull_meV_per_atom": 118, "magnetic_order": "none"}, "notes_on_the_results": {"notes": ["Without the coupling, neither edge is a threefold level that lies clear of the other bands, so no split-off energy is given.", "Spins at the valence edge: the band's two branches lie 1.6 meV apart. The edge lies 0.037 Å⁻¹ from the zone-boundary point k = (0, 0, 0.5), where time reversal makes them meet, and 2.5 meV higher than the band there. That is more than the splitting, so the edge has been moved by something else, and no linear coefficient describes it.", "Spins at the conduction edge: the band's two branches lie 9.4 meV apart. The edge lies 0.031 Å⁻¹ from the zone-boundary point k = (0.5, 0, 0), where time reversal makes them meet, and 1.8 meV lower than the band there. Near that point they part by 2αk, with a linear coefficient α of 0.15 eV Å along [1 0 0] and next to nothing across it. The spins keep mostly to one axis, along [0 1 0]. Their component along it makes up 100% of their squared length, with each direction of k weighted by its splitting squared. Rashba's pattern makes up 50% of the spins' squared length, with the same weights.", "The remaining notes are on the crystal's structure and ground state.", "Without spin–orbit coupling, a narrow gap in r²SCAN of a compound of Sb, Te, Hg or Tl can be too wide as well as too narrow."]}, "run_times": {"this_property": ["r²SCAN+SOC single point with band energies (12 atoms, 80 k-points, with a search for the band edges over many further k-points): 53 s on 16 vCPUs (AMD EPYC)."]}}